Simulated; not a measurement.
{"title": "Selective deposition: binding and first reactions of BuSH [butanethiol] on amorphous Ta₂O₅ with 4.7 OH per nm²", "notation": "A star marks what is bound to the surface.", "series": [{"series": "Selective deposition: BuSH [butanethiol] on each surface", "what_changes": "the surface"}, {"series": "Selective deposition: each inhibitor on amorphous Ta₂O₅ with 4.7 OH per nm²", "what_changes": "the inhibitor"}], "method": {"slab": "The slab was cut from a glass that the learned potential PET-MAD-S 1.6 quenched from the melt, and that r²SCAN+rVV10 relaxed to zero stress. Its lower part is held, and carries three split water molecules. That potential placed the water, and annealed the slab, and r²SCAN+rVV10 then chose among several forms. For this record DFT relaxed all but the 49 held atoms of the slab's 102 (Ta₂₄H₁₂O₆₆), in a periodic cell of 11.13 by 11.42 Å at 92° (1.27 nm²) that is 32.5 Å high.", "dft": "Plane-wave PAW DFT, with a cutoff of 540 eV (around which the plane waves fade out), the Γ point alone, Gaussian smearing of 0.01 eV and a dipole correction. Each gas is one molecule in a box, at the same cutoff. Structures were converged on r²SCAN+rVV10's own forces, to 0.03 eV/Å unless a doubt says otherwise, by our optimiser, in which a learned potential only chooses the next point. Each energy is then a single point with a search for lower electronic states, magnetic ones included. The values in HSE06-D3(BJ), optB88-vdW, rev-vdW-DF2 and ωB97M-V are such single points on r²SCAN+rVV10's structures, and not those methods' own minima or saddles.", "search_for_poses": "Poses of the whole molecule were proposed by the learned potential PET-MAD-S 1.6.0 and another learned potential, from 240 starts and by brief heating. DFT relaxed 7 of the lowest. The bound state is the lowest that stayed whole, of those and of the reactions' own starts, and a lower one may exist.", "search_for_reactions": "The sorts of reaction were chosen by rule, from the molecule's groups and the face's sites. Each was searched with the potential PET-MAD (PET-MAD-S 1.6, learned from r²SCAN without spin), with D3(BJ) added, from many docked starts at a few sites of each kind and from the lowest poses, by climbing from half-made bonds and by driving them. A second search with a learned potential proposed further paths. DFT followed the likeliest paths of the likeliest sorts, going by their tops and by how firmly their products are held. A product is its own path's, and a lower one may lie at another site. A saddle has a negative curvature in DFT, and was followed down on both sides. No barrier was searched for between the gas, the bound state and a path's own start. A lower path, or another reaction altogether, may exist.", "warnings": "The optimiser's points go through the program's interface for dynamics, which can warn of a trajectory's energy whenever the search jumps to an unrelated structure. A real change of electronic state at a given structure shows against its single point, and is then listed as a doubt.", "states": "All of these are r²SCAN+rVV10's, unless a key names another method. An atom's number is its place in the cell, and a bonded neighbour is any atom within about 1.3 times the sum of the covalent radii, which at a saddle can be a mere contact. Energies count from the surface before the step, with any arriving gas far away. An imaginary wavenumber is from DFT's curvature along a direction that the optimiser's model gave, so its size is a lower limit. A slab's gap and edges are those of the whole thin slab at its k-points, surface states and underside included, so they aren't the material's own. Where a molecule has no bound empty level, its LUMO is a state of its box. The dipole is the whole cell's, and is positive where its positive end is on top. Lists of vibrations hold the other atoms still, and so can give a smaller imaginary one. Positions are those of the molecule and the atoms that hold it, with the vacuum along +z."}, "known_errors": ["This method's transition states missed our check against measurements: r²SCAN+rVV10 put 18 of 19, mostly of small molecules on silicon and metals, lower against the gas than experiments do, and was off by 0.38 eV on average (76% of their mean size, or 3.7 decades in a rate at 250 °C), and rev-vdW-DF2 by 0.30 eV (59%). A second check judged r²SCAN+rVV10's mean errors by pass marks that we fixed beforehand. Its measurements are mostly of small molecules, and its desorptions mostly of weakly bound ones, near 200 K. The 55 free-energy barriers to desorption from metals were 22% off, mostly too high, which passes, but is no better than guessing one value for all (rev-vdW-DF2 was 30% off, mostly too low, and misses). Without Au and Ag r²SCAN+rVV10's error is 32%, which would miss. The 31 on bare oxides and graphite were 18% off, which passes (rev-vdW-DF2 was 29% off, and misses). The 20 prefactors of desorption were 1.5 decades off, mostly too high, which only just passes, but is no better than guessing one value for all. The 16 free-energy barriers to a first reaction on metals were 26% off, mostly too low, which misses (rev-vdW-DF2 was 26% off, mostly too low, and misses). The 14 free-energy barriers to a layer's decomposition on metals were 51% off, mostly too high, which misses, and is no better than guessing one value for all (rev-vdW-DF2 was 50% off, and misses). The worst was four times too high, in a perfect layer that left its fragments no free site, and 3 more layers gave no value. The 10 chances that a precursor reacts at a collision were 4.2 decades off, too high in 8, which misses, and is no better than guessing one value for all (rev-vdW-DF2 was 4.0 decades off, too high in 8, and misses). About half of those references are our estimates from the dose that saturates a face, whereas the calculation is for its best site. The 12 chances that H₂ or CH₄ reacts at a collision with a metal were 1.6 decades off, too high in 12, which passes (rev-vdW-DF2 was 1.0 decades off, too high in 10, and passes). The 43 full layers' densities were 27% off, which misses. On metals the outcome was right for 42 of 43 molecules that react on heating, and 18 of 27 that leave whole, which misses. Another 5 of its slowest cases hadn't ended. No rate was checked for a precursor of Mo, Ru or Hf, on a native oxide, or for any precursor on a layer.", "In r²SCAN+rVV10, 39 bound states moved by 0.02 eV on average (1% of the binding), and by 0.2 eV at most. The tops of 34 fastest reactions moved by 0.11 eV (11% of the barrier): four were lower by 0.1 to 0.5 eV, and three were higher, the worst by 0.8 and 1.2 eV. Once a slower reaction's top fell by 0.5 eV, which made it the fastest. Both searches share their potentials and their rules for sites, so they can miss the same path.", "Outside the rates, energies are electronic ones, extrapolated to no smearing, with no zero-point, thermal or entropy terms and no spin–orbit coupling. They hold for this slab and coverage, and the slab's size wasn't varied for this case.", "The face is one ideal slab, without steps, defects or impurities other than any that its description names, and it carries one such molecule in each cell.", "These are calculated steps on ideal slabs, and no forecast of whether or where a film grows, even where the methods agree. A rule that we built on such steps called 22 of 50 published cases of selective deposition rightly (44%), where always saying “no selectivity” gets 25.", "The Ta₂O₅ slab isn't in its lowest form. The values here count from the slab as it was prepared, unless they say otherwise."], "doubts": ["This is one patch of 1.3 nm² of one glass, whose sites differ from each other and from other patches'."], "binding": {"value": {"quantity": "adsorption energy, which is negative where it binds. With its sign turned it's the barrier to desorption, if none lies in the way of adsorption", "eV": {"r²SCAN+rVV10": -1.26, "HSE06-D3(BJ)": -1.38, "optB88-vdW": -1.41, "rev-vdW-DF2": -1.14, "ωB97M-V": -1.31}, "agreement": "The slab's 5 methods with dispersion agree on the sign, and span 0.27 eV, or 21% of r²SCAN+rVV10's value."}, "relaxed_poses_above_the_lowest_in_r²SCAN+rVV10_eV": "0.00, 0.07, 0.10, 0.24, 0.24, 0.27, 0.33. These are the relaxations' own energies, before any search for a lower magnetic state.", "held_by": "1 bond between its S and the face's Ta", "shortest_distances_Å": {"its S to the face's Ta": 2.76}, "states": {"the surface alone": {"bonded_neighbours_Å": {"O53": "Ta60 1.94, Ta61 2.15, Ta38 2.26", "Ta60": "O50 1.83, O53 1.94, O78 1.96, O70 1.96, O69 1.98"}, "bader_charges_e": {"O53": -1.22, "Ta60": 2.98}, "gap_eV": {"r²SCAN+rVV10": 3.77, "HSE06-D3(BJ)": 4.87}, "band_edges_from_the_vacuum_eV": {"r²SCAN+rVV10": {"highest_filled": -6.63, "lowest_empty": -2.87}, "HSE06-D3(BJ)": {"highest_filled": -7.41, "lowest_empty": -2.54}}, "dipole_e_Å": 0.37}, "the free molecule": {"bonded_neighbours_Å": {"S107": "H117 1.34, C106 1.82"}, "bader_charges_e": {"S107": 0.0}, "homo_lumo_gap_eV": {"r²SCAN+rVV10": 5.37, "HSE06-D3(BJ)": 5.76}}, "the bound molecule": {"bonded_neighbours_Å": {"O53": "Ta60 1.96, Ta61 2.13, Ta38 2.24", "Ta60": "O50 1.87, O78 1.94, O53 1.96, O69 1.97, O70 1.98, S107 2.76", "S107": "H117 1.35, C106 1.83, Ta60 2.76"}, "bader_charges_e": {"O53": -1.23, "Ta60": 2.98, "S107": -0.06, "sum over the atoms from the gas": 0.12}, "gap_eV": {"r²SCAN+rVV10": 3.69, "HSE06-D3(BJ)": 4.73}, "dipole_e_Å": 0.32}}, "vibrations": {"method": "r²SCAN+rVV10, harmonic, with imaginary wavenumbers written as negative", "moving_atoms": "C4H10S", "zero_point_energy_less_the_reactants_eV": 0.06, "wavenumbers_per_cm": [3112, 3105, 3082, 3070, 3047, 3040, 3023, 3008, 2986, 2664, 1493, 1486, 1477, 1462, 1445, 1399, 1382, 1339, 1317, 1307, 1255, 1230, 1120, 1101, 1066, 1005, 959, 886, 865, 762, 718, 641, 494, 469, 317, 285, 249, 188, 177, 141, 125, 83, 73, 62, 48]}, "positions_Å": "Ta38 0.24 -0.02 12.22; O50 4.21 -0.27 12.60; O53 1.65 0.87 13.72; Ta60 3.51 0.45 14.18; Ta61 1.94 2.72 12.70; O69 5.07 0.90 15.31; O70 3.59 -1.32 15.06; O78 3.58 2.33 13.67; C103 1.50 -3.23 17.90; C104 1.63 -1.72 17.84; C105 0.84 -1.13 16.67; C106 0.73 0.39 16.69; S107 2.31 1.28 16.52; H108 0.46 -3.54 18.02; H109 1.87 -3.70 16.98; H110 2.08 -3.64 18.73; H111 2.68 -1.46 17.74; H112 1.27 -1.28 18.78; H113 1.26 -1.47 15.72; H114 -0.18 -1.52 16.70; H115 0.26 0.75 17.61; H116 0.14 0.75 15.85; H117 3.02 0.67 17.49"}, "reactions": [{"sort": "condensation of its S–H with the face's O–H group", "equation": "OH* + BuSH → SBu* + H₂O", "reacting_bonds": {"where_the_path's_search_began": "in place of an OH bonded to one Ta", "bonds_to_form": ["H117–O82", "Ta72–S107"], "bonds_to_break": ["S107–H117"], "bonds_free_to_break_or_stay": ["Ta72–O82"]}, "outcome": "One saddle was found on the path. Another proposed path has a saddle 0.34 eV lower in r²SCAN+rVV10, but was passed over, as its product was poorer or its other stages higher or not found.", "doubts": ["Some of these results are doubtful; see the notes after them."], "values": [{"quantity": "barrier, from the bound molecule to the highest saddle", "eV": {"r²SCAN+rVV10": 1.09, "HSE06-D3(BJ)": 1.1, "optB88-vdW": 1.17, "rev-vdW-DF2": 1.09, "ωB97M-V": 1.31}, "agreement": "The slab's 5 methods with dispersion span 0.22 eV, or 20% of r²SCAN+rVV10's value."}, {"quantity": "energy of the highest saddle, from the reactants apart", "eV": {"r²SCAN+rVV10": -0.17, "HSE06-D3(BJ)": -0.27, "optB88-vdW": -0.23, "rev-vdW-DF2": -0.05, "ωB97M-V": 0.0}, "agreement": "The slab's 5 methods with dispersion span 0.27 eV, or 159% of r²SCAN+rVV10's value."}, {"quantity": "reaction energy with all the products on the surface, from the reactants apart", "eV": {"r²SCAN+rVV10": -0.83, "HSE06-D3(BJ)": -0.96, "optB88-vdW": -0.93, "rev-vdW-DF2": -0.69, "ωB97M-V": -0.83}, "agreement": "The slab's 5 methods with dispersion agree on the sign, and span 0.27 eV, or 33% of r²SCAN+rVV10's value."}, {"quantity": "reaction energy with the by-product in the gas, from the reactants apart", "eV": {"r²SCAN+rVV10": -0.07, "HSE06-D3(BJ)": -0.28, "optB88-vdW": -0.19, "rev-vdW-DF2": -0.03, "ωB97M-V": -0.05}, "agreement": "The slab's 5 methods with dispersion agree on the sign, and span 0.25 eV, about a value near zero."}, {"quantity": "desorption energy of the by-product, which includes the surface's relaxation afterwards, with no barrier searched for", "eV": {"r²SCAN+rVV10": 0.76, "HSE06-D3(BJ)": 0.69, "optB88-vdW": 0.74, "rev-vdW-DF2": 0.66, "ωB97M-V": 0.78}, "agreement": "The slab's 5 methods with dispersion agree on the sign, and span 0.12 eV, or 16% of r²SCAN+rVV10's value."}], "states": [{"state": "the path's start", "is": "a minimum", "energy_eV": -0.94, "lengths_Å": {"H117–O82": 2.5, "Ta72–S107": 2.75, "S107–H117": 1.34, "Ta72–O82": 1.94}, "bonded_neighbours_Å": {"Ta72": "O68 1.90, O66 1.90, O82 1.94, O56 1.95, O63 2.07, S107 2.75", "O82": "H99 0.96, Ta72 1.94", "S107": "H117 1.34, C106 1.82, Ta72 2.75", "H117": "S107 1.34"}, "bader_charges_e": {"Ta72": 2.98, "O82": -1.2, "S107": -0.02, "H117": 0.0, "sum over the atoms from the gas": 0.15}, "gap_eV": {"r²SCAN+rVV10": 3.77, "HSE06-D3(BJ)": 4.87}, "dipole_e_Å": 0.44}, {"state": "the saddle", "is": "a saddle", "energy_eV": -0.17, "lengths_Å": {"H117–O82": 1.26, "Ta72–S107": 2.63, "S107–H117": 1.59, "Ta72–O82": 2.06}, "angles_deg": {"S107–H117–O82": 136, "Ta72–O82–H117": 90, "H117–S107–Ta72": 64, "O82–Ta72–S107": 68}, "imaginary_wavenumber_per_cm": 1036, "bonded_neighbours_Å": {"Ta72": "O56 1.90, O68 1.91, O66 1.93, O82 2.06, O63 2.07, S107 2.63", "O82": "H99 0.98, H117 1.26, Ta72 2.06", "S107": "H117 1.59, C106 1.84, Ta72 2.63", "H117": "O82 1.26, S107 1.59"}, "bader_charges_e": {"Ta72": 2.92, "O82": -1.22, "S107": -0.46, "H117": 0.44}, "gap_eV": {"r²SCAN+rVV10": 3.41, "HSE06-D3(BJ)": 4.34}, "dipole_e_Å": 0.36}, {"state": "the path's end", "is": "a minimum", "energy_eV": -0.83, "lengths_Å": {"H117–O82": 0.96, "Ta72–S107": 2.39, "S107–H117": 2.71, "Ta72–O82": 2.32}, "bonded_neighbours_Å": {"Ta72": "O56 1.86, O68 1.92, O66 1.98, O63 2.05, O82 2.32, S107 2.39", "O82": "H117 0.96, H99 0.97, Ta72 2.32", "S107": "C106 1.84, Ta72 2.39", "H117": "O82 0.96"}, "bader_charges_e": {"Ta72": 2.86, "O82": -1.19, "S107": -0.55, "H117": 0.62}, "gap_eV": {"r²SCAN+rVV10": 3.09, "HSE06-D3(BJ)": 3.92}, "dipole_e_Å": 0.41}, {"state": "the surface after the step", "is": "a minimum", "lengths_Å": {"Ta72–S107": 2.34}, "bonded_neighbours_Å": {"Ta72": "O56 1.87, O68 1.90, O66 1.92, O63 2.06, S107 2.34", "S107": "C106 1.86, Ta72 2.34"}, "bader_charges_e": {"Ta72": 2.79, "S107": -0.52}, "gap_eV": {"r²SCAN+rVV10": 3.37, "HSE06-D3(BJ)": 4.23}, "band_edges_from_the_vacuum_eV": {"r²SCAN+rVV10": {"highest_filled": -6.5, "lowest_empty": -3.12}, "HSE06-D3(BJ)": {"highest_filled": -7.04, "lowest_empty": -2.81}}, "dipole_e_Å": 0.19}, {"state": "the leaving gas", "is": "a molecule of H₂O", "lengths_Å": {"H117–O82": 0.96}, "bonded_neighbours_Å": {"O82": "H117 0.96, H99 0.96", "H117": "O82 0.96"}, "bader_charges_e": {"O82": -1.14, "H117": 0.57}, "homo_lumo_gap_eV": {"r²SCAN+rVV10": 7.22, "HSE06-D3(BJ)": 7.97}}], "vibrations_at_its_top": {"method": "r²SCAN+rVV10, harmonic, with imaginary wavenumbers written as negative", "moving_atoms": "C4H12O2STa", "zero_point_energy_less_the_reactants_eV": -0.0, "wavenumbers_per_cm": [3863, 3419, 3112, 3104, 3076, 3052, 3041, 3023, 3001, 2994, 2986, 1496, 1495, 1489, 1480, 1463, 1448, 1391, 1370, 1331, 1326, 1307, 1254, 1233, 1132, 1106, 1074, 1060, 1025, 944, 915, 895, 768, 761, 724, 714, 630, 590, 563, 426, 394, 335, 293, 278, 269, 253, 212, 193, 193, 180, 171, 157, 148, 130, 107, 89, 76, 66, 38, -1038]}, "positions_Å": {"the saddle": "O56 9.40 3.27 14.77; O63 8.33 5.71 15.17; O66 6.27 4.44 15.44; O68 7.33 2.05 15.67; Ta72 8.02 3.81 15.94; O82 7.56 3.36 17.90; H99 7.18 2.47 18.07; C103 11.77 -0.49 17.07; C104 12.11 0.99 17.25; C105 10.87 1.87 17.34; C106 11.26 3.34 17.31; S107 9.91 4.56 17.61; H108 11.12 -0.84 17.88; H109 11.27 -0.65 16.12; H110 12.67 -1.11 17.08; H111 12.71 1.33 16.39; H112 12.73 1.13 18.14; H113 10.20 1.64 16.50; H114 10.33 1.64 18.27; H115 11.69 3.61 16.34; H116 12.00 3.56 18.07; H117 8.73 3.69 18.24", "the surface after the step": "O56 9.40 3.19 14.74; O63 8.36 5.68 15.13; O66 6.30 4.37 15.42; O68 7.35 2.05 16.16; Ta72 8.06 3.79 15.90; C103 12.85 0.72 17.20; C104 12.50 2.20 17.21; C105 11.03 2.44 17.56; C106 10.70 3.92 17.60; S107 8.91 4.24 18.03; H108 12.63 0.25 18.16; H109 12.27 0.18 16.44; H110 13.91 0.56 17.00; H111 12.70 2.64 16.23; H112 13.14 2.73 17.93; H113 10.40 1.93 16.81; H114 10.79 1.98 18.53; H115 10.95 4.42 16.67; H116 11.25 4.43 18.39"}, "notes_on_the_results": {"doubts": ["Another proposed path, which might be lower, came to nothing in DFT. It reacted in another way first."]}}, {"sort": "scission of its S–H bond", "equation": "BuSH → SBu* + H*, by S–H scission", "reacting_bonds": {"where_the_path's_search_began": "with the molecule's H brought to an O atom bonded to two Ta, and its S to a Ta atom bonded to five O, across the bond between those", "bonds_to_form": ["H117–O70", "S107–Ta60"], "bonds_to_break": ["S107–H117"], "bonds_free_to_break_or_stay": ["O70–Ta60"]}, "outcome": "One saddle was found on the path.", "values": [{"quantity": "barrier, from the bound molecule to the highest saddle", "eV": {"r²SCAN+rVV10": 0.78, "HSE06-D3(BJ)": 0.77, "optB88-vdW": 0.82, "rev-vdW-DF2": 0.75, "ωB97M-V": 0.96}, "agreement": "The slab's 5 methods with dispersion span 0.21 eV, or 27% of r²SCAN+rVV10's value."}, {"quantity": "energy of the highest saddle, from the reactants apart", "eV": {"r²SCAN+rVV10": -0.48, "HSE06-D3(BJ)": -0.6, "optB88-vdW": -0.59, "rev-vdW-DF2": -0.39, "ωB97M-V": -0.36}, "agreement": "The slab's 5 methods with dispersion agree on the sign, and span 0.24 eV, or 50% of r²SCAN+rVV10's value."}, {"quantity": "reaction energy with all the products on the surface, from the reactants apart", "eV": {"r²SCAN+rVV10": -0.71, "HSE06-D3(BJ)": -0.88, "optB88-vdW": -0.81, "rev-vdW-DF2": -0.59, "ωB97M-V": -0.73}, "agreement": "The slab's 5 methods with dispersion agree on the sign, and span 0.29 eV, or 41% of r²SCAN+rVV10's value."}], "states": [{"state": "the saddle", "is": "a saddle", "energy_eV": -0.48, "lengths_Å": {"H117–O70": 1.21, "S107–Ta60": 2.64, "S107–H117": 1.65, "O70–Ta60": 2.14}, "angles_deg": {"S107–H117–O70": 148, "Ta60–O70–H117": 83, "H117–S107–Ta60": 60, "O70–Ta60–S107": 69}, "imaginary_wavenumber_per_cm": 909, "bonded_neighbours_Å": {"Ta60": "O78 1.89, O50 1.90, O53 1.95, O69 1.97, O70 2.14, S107 2.64", "O70": "H117 1.21, Ta83 1.91, Ta60 2.14", "S107": "H117 1.65, C106 1.83, Ta60 2.64", "H117": "O70 1.21, S107 1.65"}, "bader_charges_e": {"Ta60": 2.95, "O70": -1.23, "S107": -0.48, "H117": 0.46, "sum over the atoms from the gas": 0.06}, "gap_eV": {"r²SCAN+rVV10": 3.15, "HSE06-D3(BJ)": 4.0}, "dipole_e_Å": 0.09, "other_bonds_since_the_reactants": "Ta62–O84 formed"}, {"state": "the path's end", "is": "a minimum", "energy_eV": -0.71, "lengths_Å": {"H117–O70": 0.98, "S107–Ta60": 2.49, "S107–H117": 2.44, "O70–Ta60": 2.18}, "bonded_neighbours_Å": {"Ta60": "O78 1.88, O53 1.95, O50 1.96, O69 1.96, O70 2.18, S107 2.49", "O70": "H117 0.98, Ta83 2.02, Ta60 2.18", "S107": "C106 1.83, Ta60 2.49", "H117": "O70 0.98"}, "bader_charges_e": {"Ta60": 2.92, "O70": -1.27, "S107": -0.57, "H117": 0.62, "sum over the atoms from the gas": 0.11}, "gap_eV": {"r²SCAN+rVV10": 2.41, "HSE06-D3(BJ)": 3.22}, "dipole_e_Å": 0.09, "other_bonds_since_the_reactants": "Ta62–O84 formed"}]}], "rates": {"about": "Rates are by transition-state theory, from each named method's energies on r²SCAN+rVV10's structures, with a value for each temperature. The spread is the range of the methods' logarithms. rev-vdW-DF2 and optB88-vdW are close kin, so their agreement shows little. Gases are ideal, with their translation, rigid rotation, symmetry number and spin. Calculated vibrations are r²SCAN+rVV10's harmonic ones, of the whole molecule and of the surface's light atoms that it engages. A small imaginary one counts as real, and any under 50 cm⁻¹ is raised to that. Estimated vibrations come from a rule of ours, which turns a gas's rigid motions into soft vibrations and is fitted to calculated ones, so their prefactors are only typical ones. On 919 calculated states, most of them outside that fit, it misses the free energy's thermal part by 12% on average (about 13-fold in a rate at 280 °C), and by far more with bulky ligands, so it's shifted to match a like calculated state where there is one. Every site is taken to cover 0.2 nm², to match the calculated one, to ignore its neighbours and to trap each molecule that strikes it while it's empty. Desorption follows from that by detailed balance. “At once” marks a constant over kT/h, about 10¹³ s⁻¹, where this theory fails and no spread is given. A reaction's rate is how fast an unreacted site is converted for good, if that were its only reaction. A product can fall back until its by-product leaves, or until a further step uses it up, which is assumed to take a second. Only the time that a site spends unreacted is counted, so a rate can exceed that step's. The rate includes the wait for a molecule, so it can't exceed the collisions, and methods that all reach that limit may still differ on the barrier. Tunnelling, other conformers and a weakly bound molecule's free gliding are left out, so the spread isn't the whole error. These are single steps on an ideal face, and not rates of growth.", "celsius": [150, 250, 350, 450], "gas_pressure_Pa": 10, "log10_collisions_with_a_site_per_second": [4.4, 4.4, 4.3, 4.3], "the_whole_molecule": {"vibrations": "calculated", "entropy_of_adsorption_J_per_mol_K_at_250_C_and_1_bar": -192, "desorption": {"log10_prefactor_per_second_at_250_C": 18.2, "arrhenius_activation_energy_eV_at_250_C": {"r²SCAN+rVV10": 1.14, "rev-vdW-DF2": 1.02, "optB88-vdW": 1.29, "HSE06-D3(BJ)": 1.26, "ωB97M-V": 1.19}, "log10_rate_constant_per_second": {"r²SCAN+rVV10": [4.6, 7.2, 9.0, 10.2], "rev-vdW-DF2": [6.0, 8.4, 9.9, 11.0], "optB88-vdW": [2.8, 5.8, 7.8, 9.2], "HSE06-D3(BJ)": [3.2, 6.1, 8.0, 9.4], "ωB97M-V": [4.0, 6.7, 8.5, 9.8], "spread": [3.2, 2.6, 2.1, 1.8]}}, "log10_share_of_sites_taken_if_it_did_not_react": {"r²SCAN+rVV10": [-0.4, -2.9, -4.6, -5.9], "rev-vdW-DF2": [-1.6, -4.0, -5.6, -6.7], "optB88-vdW": [0.0, -1.4, -3.4, -4.9], "HSE06-D3(BJ)": [0.0, -1.7, -3.7, -5.1], "ωB97M-V": [-0.1, -2.3, -4.2, -5.5], "spread": [1.6, 2.6, 2.2, 1.8]}}, "reactions": [{"equation": "OH* + BuSH → SBu* + H₂O", "vibrations": "calculated", "over_its_transition_state_from_the_bound_molecule": {"log10_prefactor_per_second_at_250_C": 12.3, "arrhenius_activation_energy_eV_at_250_C": {"r²SCAN+rVV10": 1.01, "rev-vdW-DF2": 1.02, "optB88-vdW": 1.1, "HSE06-D3(BJ)": 1.03, "ωB97M-V": 1.24}, "log10_rate_constant_per_second": {"r²SCAN+rVV10": [0.2, 2.5, 4.1, 5.2], "rev-vdW-DF2": [0.2, 2.5, 4.1, 5.2], "optB88-vdW": [-0.8, 1.7, 3.4, 4.6], "HSE06-D3(BJ)": [0.0, 2.4, 4.0, 5.1], "ωB97M-V": [-2.5, 0.4, 2.3, 3.7], "spread": [2.7, 2.1, 1.8, 1.5]}}, "log10_reverse_rate_constant_per_second": {"r²SCAN+rVV10": [6.1, 7.2, 8.0, 8.6], "rev-vdW-DF2": [6.4, 7.5, 8.2, 8.8], "optB88-vdW": [5.7, 6.9, 7.7, 8.3], "HSE06-D3(BJ)": [5.8, 7.0, 7.8, 8.4], "ωB97M-V": [4.1, 5.6, 6.6, 7.4], "spread": [2.3, 1.9, 1.6, 1.4]}, "desorption_of_its_by_product": {"log10_prefactor_per_second_at_250_C": 16.0, "arrhenius_activation_energy_eV_at_250_C": {"r²SCAN+rVV10": 0.64, "rev-vdW-DF2": 0.54, "optB88-vdW": 0.62, "HSE06-D3(BJ)": 0.57, "ωB97M-V": 0.66}, "log10_rate_constant_per_second": {"r²SCAN+rVV10": [8.3, 9.8, 10.8, 11.4], "rev-vdW-DF2": [9.5, 10.7, 11.6, 12.1], "optB88-vdW": [8.5, 10.0, 10.9, 11.6], "HSE06-D3(BJ)": [9.2, 10.5, 11.3, 11.9], "ωB97M-V": [8.1, 9.6, 10.6, 11.3], "spread": [1.4, 1.1, 1.0, 0.8]}}, "log10_chance_that_a_colliding_molecule_reacts_before_it_leaves": {"r²SCAN+rVV10": [-4.4, -4.7, -4.9, -5.0], "rev-vdW-DF2": [-5.8, -5.9, -5.9, -5.8], "optB88-vdW": [-3.6, -4.1, -4.4, -4.6], "HSE06-D3(BJ)": [-3.2, -3.7, -4.1, -4.3], "ωB97M-V": [-6.4, -6.3, -6.3, -6.2], "spread": [3.2, 2.6, 2.2, 1.9]}, "log10_rate_per_site_per_second_if_it_were_the_only_reaction": {"r²SCAN+rVV10": [-0.2, -0.3, -0.5, -0.7], "rev-vdW-DF2": [-1.4, -1.5, -1.5, -1.5], "optB88-vdW": [-0.8, 0.3, 0.0, -0.2], "HSE06-D3(BJ)": [0.0, 0.7, 0.3, 0.0], "ωB97M-V": [-2.6, -2.0, -1.9, -1.9], "spread": [2.6, 2.7, 2.2, 1.9]}}, {"equation": "BuSH → SBu* + H*, by S–H scission", "note": "By r²SCAN+rVV10 at 150 °C its product mostly falls back, so its rate rests on the assumed further step, and would be higher if that is quicker.", "vibrations": "calculated and estimated", "over_its_transition_state_from_the_bound_molecule": {"log10_prefactor_per_second_at_250_C": 12.3, "log10_rate_constant_per_second": {"r²SCAN+rVV10": [3.9, 5.5, 6.6, 7.4], "rev-vdW-DF2": [4.3, 5.8, 6.8, 7.6], "optB88-vdW": [3.4, 5.1, 6.3, 7.1], "HSE06-D3(BJ)": [4.0, 5.6, 6.6, 7.4], "ωB97M-V": [1.8, 3.8, 5.1, 6.1], "spread": [2.5, 2.0, 1.7, 1.5]}}, "log10_rate_per_site_per_second_if_it_were_the_only_reaction": {"r²SCAN+rVV10": [-7.0, -8.3, -9.4, -10.1], "rev-vdW-DF2": [-8.3, -9.6, -10.4, -11.0], "optB88-vdW": [-7.2, -7.4, -8.6, -9.5], "HSE06-D3(BJ)": [-6.0, -6.7, -8.0, -8.9], "ωB97M-V": [-7.2, -8.2, -9.2, -10.0], "spread": [2.3, 2.9, 2.4, 2.1]}}]}, "run_times": ["placing of the adsorbate's starts, by geometry alone: 3 s on 4 vCPUs (AMD EPYC).", "relaxations with a learned potential, and not DFT, 2 runs (117 atoms): 2 to 45 s each on one shared H100.", "anneals by molecular dynamics, and relaxations with a learned potential, and not DFT, 3 runs (114 to 117 atoms): 34 to 74 s each on one shared H100.", "search for poses with the learned potential PET-MAD-S 1.6.0 and D3 (117 atoms): 1,399 s on 16 vCPUs (AMD EPYC).", "r²SCAN+rVV10 relaxation, with the learned potential PET-MAD choosing the steps, 14 runs (102 to 117 atoms): 47 to 170 s each on 16 vCPUs (AMD EPYC, Intel Xeon).", "r²SCAN+rVV10 single point, with a search for lower electronic states, 15 runs (102 to 117 atoms): 93 to 263 s each on 16 vCPUs (AMD EPYC, Intel Xeon).", "r²SCAN+rVV10 relaxation of a molecule in the DFT code, with the learned potential PET-MAD choosing the steps, 2 runs (3 to 15 atoms): 15 to 25 s each on 8 vCPUs (AMD EPYC).", "r²SCAN+rVV10 single point of a molecule in the DFT code, with a search for lower electronic states, 2 runs (3 to 15 atoms): 14 to 36 s each on 8 vCPUs (AMD EPYC).", "search for the step's paths with the learned potential PET-MAD and D3(BJ), 2 runs (117 atoms): 4,995 to 6,436 s each on 16 vCPUs (AMD EPYC).", "first guesses at the step's saddles with the learned potential PET-MAD and D3(BJ), 2 runs (117 atoms): 358 to 486 s each on 16 vCPUs (AMD EPYC).", "searches for saddles and their ends with a learned potential, and not DFT, 6 runs (117 atoms): 22 to 396 s each on one shared H100.", "turning groups about their bonds, with no energies, 2 runs: 3 s each on 4 vCPUs (AMD EPYC).", "checks of the proposed structures with the learned potential PET-MAD and D3(BJ), 2 runs (117 atoms): 260 to 566 s each on 8 vCPUs (AMD EPYC).", "r²SCAN+rVV10 search for saddles and their ends in the DFT code, with the learned potential PET-MAD choosing the steps, 2 runs (117 atoms): 1,513 to 2,786 s each on 16 vCPUs (AMD EPYC).", "rev-vdW-DF2 single point of a molecule in the DFT code, with a search for lower electronic states, 2 runs (3 to 15 atoms): 9 to 18 s each on 8 vCPUs (AMD EPYC).", "optB88-vdW single point of a molecule in the DFT code, with a search for lower electronic states, 2 runs (3 to 15 atoms): 11 to 18 s each on 8 vCPUs (AMD EPYC).", "HSE06-D3(BJ) single point of a molecule in the DFT code, with a search for lower electronic states, 2 runs (3 to 15 atoms): 9 to 21 s each on 8 vCPUs (AMD EPYC).", "ωB97M-V single point of a molecule in the DFT code, with a search for lower electronic states, 2 runs (3 to 15 atoms): 33 to 61 s each on 8 vCPUs (AMD EPYC).", "rev-vdW-DF2 single point, with a search for lower electronic states, 2 runs (102 to 117 atoms): 45 to 56 s each on 16 vCPUs (AMD EPYC).", "optB88-vdW single point, with a search for lower electronic states, 2 runs (102 to 117 atoms): 48 to 72 s each on 16 vCPUs (AMD EPYC).", "HSE06-D3(BJ) single point, with a search for lower electronic states, 2 runs (102 to 117 atoms): 17 to 21 s each on one H200.", "ωB97M-V single point, with a search for lower electronic states, 2 runs (102 to 117 atoms): 48 to 52 s each on one H200.", "rev-vdW-DF2 single points on 3 structures in the DFT code, with a search for lower electronic states (117 atoms): 164 s on 16 vCPUs (AMD EPYC).", "optB88-vdW single points on 3 structures in the DFT code, with a search for lower electronic states (117 atoms): 175 s on 16 vCPUs (AMD EPYC).", "HSE06-D3(BJ) single points on 3 structures in the DFT code, with a search for lower electronic states (117 atoms): 58 s on one H200.", "ωB97M-V single points on 3 structures in the DFT code, with a search for lower electronic states (117 atoms): 142 s on one H200.", "rev-vdW-DF2 single points on 4 structures in the DFT code, with a search for lower electronic states (117 atoms): 240 s on 16 vCPUs (AMD EPYC).", "optB88-vdW single points on 4 structures in the DFT code, with a search for lower electronic states (117 atoms): 237 s on 16 vCPUs (AMD EPYC).", "HSE06-D3(BJ) single points on 4 structures in the DFT code, with a search for lower electronic states (117 atoms): 72 s on one H200.", "ωB97M-V single points on 4 structures in the DFT code, with a search for lower electronic states (117 atoms): 178 s on one H200.", "r²SCAN+rVV10 force constants by finite differences in the DFT code, 9 runs (102 to 117 atoms): 154 to 1,254 s each on 16 vCPUs (AMD EPYC, Intel Xeon).", "r²SCAN+rVV10 force constants by finite differences in the DFT code, 2 runs (3 to 15 atoms): 43 to 478 s each on 8 vCPUs (AMD EPYC)."]}